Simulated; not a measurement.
{"material": "amorphous SiO₂/largely crystalline HfO₂ with an oxide layer of 75% B and 25% Sm", "family": "dipole layers between amorphous silica and largely crystalline hafnia", "design": {"dopant": "Sm", "codopant": "B", "share": 75}, "added_cations_1e14_per_cm2": {"B": 5.44, "Sm": 1.81}, "method": "Learned potentials made this structure. NEP89 quenched the two films, and PET-MAD relaxed them, and then, with every mass set to 25 u, melted the middle of the stack at 5000 K, held it at 3200 K for 4.5 ps, cooled it to 1400 K in 9 ps and then to 100 K, and relaxed it. r²SCAN in our DFT code at 500 eV (PAW, Γ point, dipole correction) then relaxed it for up to 12 steps, towards 0.12 eV/Å. Atoms tagged 0 stayed where the potentials put them, and those tagged 2 moved as one body. The undoped stacks' and crystalline oxides' values were calculated beforehand in our DFT code, with the same PAW files. A threshold shift is the vacuum step of a blank, which is the same stack with a layer of HfO₂, less this stack's. The learned potential is poor for open 4f shells, so it melted Y in place of Sm, and only the DFT relaxation tells the two apart. There Sm is trivalent, with its 4f electrons held in the core, so their levels are left out of the gap.", "check_against_measurements": "This method missed its check: for six elements, differences between mean shifts were 0.32 V off, where 0.25 was allowed and predicting no change gives 0.44. That supports a large change's direction, and not its size. The other quantities are unchecked. No measured shift was compared for B. No measured shift was compared for Sm.", "limits": "There is no silicon channel, gate metal or fixed charge, and the layer was put at the interface by hand. The potentials have no explicit long-range electrostatics. PET-MAD's energies favour large dipoles more than r²SCAN's do, so it probably exaggerates differences between layers. The slab's free faces can set its gap. The melt's height is fixed by an assumed volume for each oxide, which the added thickness mostly repeats.", "note": "This is one small glass. Its step scatters from glass to glass by 0.6 to 1.2 V, depending on the layer, so only the mean of many is a prediction. A state's shares are as our DFT code divides it among the atoms, and another division would give other shares.", "caution": "Some of these results are doubtful; see the notes after them.", "zero_of_the_shifts": "The blank only adds HfO₂ to HfO₂, which should shift nothing, yet its vacuum step lies 0.26 ± 0.05 V from that of the stack with no layer, for an unknown cause. So the zero of these shifts is unsure by about that much, and those from the blank were mostly more negative than the measured ones. This layer's mean shift is negative from the blank and positive from the stack with no layer, so the calculation doesn't show which way it moves a threshold.", "threshold_shift_of_all_cells_V": {"mean": -0.208, "standard_error": 0.078, "cells": 127, "mean_from_the_stack_with_no_layer": 0.052}, "r2SCAN": {"vacuum_step_hafnia_less_silica_eV": -2.343, "slab_gap_eV": 3.693, "highest_filled_state_shares": {"O": 0.94, "Si": 0.02, "Hf": 0.0, "B": 0.02, "Sm": 0.02}, "lowest_empty_state_shares": {"O": 0.39, "Si": 0.0, "Hf": 0.6, "B": 0.0, "Sm": 0.0}, "threshold_shift_V": -0.043, "largest_force_left_eV_per_angstrom": 0.362, "dopants": {"B": {"effective_coordination_number": 3.12, "oxygen_bond_angstrom": 1.386, "share_of_its_oxygens_on_Si": 0.42, "share_of_its_oxygens_on_Hf": 0.58}, "Sm": {"effective_coordination_number": 5.33, "oxygen_bond_angstrom": 2.329, "share_of_its_oxygens_on_Si": 0.23, "share_of_its_oxygens_on_Hf": 0.77}}, "Si_O_Si_bridges": 41, "oxygens_on_one_Si": 14, "O_O_bonds": 0}, "structure_from_the_learned_potentials": {"cell_angstrom": [10.5, 10.5, 29.0], "elements": "O Si Si Si O O O Si O O O Si Si O Si O Si Si Si O Si O O Si O O O Si Si O O O O O Si O O Si O O Si O O O O Si O O Si O O O O Si O Si O O O Si Si O O Si O O O O O O O O Hf O O Hf O O O O Hf O O Hf Hf O Hf O O O Hf O Hf O O O O O Hf O Hf O O O Hf O O Hf O O Hf Hf O O Hf O O O O Hf Hf O O O O Hf O Hf O O Hf O O O Hf O O O Hf O Hf O O Hf O O B O B B B O O B O Sm O O O O B O Sm O", "tags": "11100011111001000110111001011001110001011000001100101011000001110010000121212211121221122211111221212111221211112122221122111122221211222222112111111111111111111111", "positions_angstrom": [[6.194, 4.606, 11.536], [3.788, 6.742, 14.68], [6.665, 7.028, 9.281], [1.159, 3.825, 6.106], [6.919, 7.622, 6.121], [6.469, 1.469, 6.343], [0.008, 4.176, 10.031], [9.649, 3.372, 11.112], [3.16, 1.283, 13.925], [7.408, 0.095, 11.197], [4.099, 8.925, 11.368], [8.874, 3.632, 6.431], [10.361, 4.846, 8.606], [4.53, 2.92, 12.412], [3.841, 4.795, 5.91], [1.033, 4.197, 7.692], [7.846, 0.888, 7.02], [7.475, 1.284, 10.122], [3.436, 10.002, 10.376], [4.77, 3.497, 5.51], [7.578, 5.391, 11.471], [10.302, 0.44, 10.803], [1.136, 0.428, 13.182], [8.081, 8.376, 7.005], [1.217, 0.791, 8.342], [8.776, 4.441, 11.93], [1.856, 8.238, 7.523], [4.213, 1.36, 12.714], [0.677, 10.331, 9.594], [8.982, 2.022, 6.724], [10.392, 9.069, 8.975], [0.257, 5.063, 13.916], [5.736, 7.237, 10.607], [7.685, 6.486, 12.668], [2.26, 1.358, 7.24], [3.602, 4.779, 7.509], [3.718, 9.927, 8.733], [10.404, 1.014, 12.344], [2.317, 4.683, 5.317], [8.632, 2.404, 10.33], [7.514, 2.754, 16.449], [7.567, 8.204, 8.565], [1.594, 2.268, 6.091], [10.159, 4.002, 5.48], [4.715, 6.122, 5.588], [6.066, 3.047, 6.394], [4.408, 6.998, 13.151], [6.11, 2.17, 10.349], [0.318, 7.854, 7.999], [0.245, 6.421, 8.772], [1.884, 9.659, 10.413], [8.157, 9.908, 6.464], [4.848, 6.053, 15.676], [4.162, 3.597, 8.451], [0.135, 2.61, 12.114], [5.08, 7.84, 11.957], [7.372, 3.883, 5.869], [3.384, 2.216, 8.052], [7.768, 0.681, 8.606], [3.17, 9.232, 7.357], [5.41, 7.195, 6.598], [4.175, 3.93, 10.008], [7.752, 5.985, 9.95], [5.281, 3.368, 11.069], [5.585, 6.609, 8.113], [2.811, 0.039, 6.463], [3.738, 0.864, 11.196], [9.612, 7.793, 6.878], [8.996, 4.578, 7.754], [4.389, 8.449, 6.666], [5.712, 3.369, 7.966], [3.192, 8.129, 15.373], [4.242, 0.101, 23.254], [7.098, 5.452, 19.93], [5.714, 0.102, 21.869], [8.601, 0.162, 19.619], [2.949, 8.858, 23.626], [8.234, 7.1, 21.675], [0.723, 5.781, 16.029], [7.074, 7.538, 17.899], [3.059, 3.69, 19.516], [8.238, 3.601, 21.676], [7.144, 8.916, 20.081], [4.242, 3.601, 23.257], [6.826, 5.354, 22.161], [4.315, 8.617, 19.57], [0.638, 8.733, 17.999], [5.709, 7.102, 21.867], [0.143, 1.851, 23.677], [0.142, 8.852, 23.68], [7.346, 10.387, 13.223], [1.824, 5.343, 20.048], [0.571, 5.362, 18.077], [9.618, 5.212, 19.587], [6.796, 1.769, 19.932], [2.989, 0.102, 21.668], [5.39, 8.85, 23.682], [7.569, 10.299, 17.846], [9.494, 3.601, 23.257], [4.943, 8.87, 16.767], [1.576, 5.356, 22.155], [1.819, 7.026, 18.064], [7.201, 3.775, 17.721], [8.18, 6.435, 15.658], [1.579, 1.853, 22.154], [0.458, 7.104, 21.864], [4.9, 0.55, 19.02], [6.829, 1.851, 22.162], [8.673, 1.556, 16.598], [5.565, 0.672, 13.257], [8.386, 8.363, 16.093], [8.416, 7.126, 19.501], [5.714, 3.602, 21.87], [4.213, 5.528, 18.889], [1.578, 8.854, 22.153], [0.463, 0.103, 21.864], [0.14, 5.353, 23.68], [5.387, 5.353, 23.683], [9.63, 8.978, 19.503], [8.31, 3.735, 19.491], [9.492, 7.102, 23.257], [8.24, 0.095, 21.676], [6.407, 8.488, 12.741], [0.952, 0.234, 18.473], [7.774, 3.628, 15.145], [2.796, 10.466, 19.41], [2.987, 3.604, 21.673], [9.497, 0.099, 23.256], [8.2, 5.354, 23.63], [8.203, 1.854, 23.632], [5.84, 9.225, 18.478], [2.947, 5.358, 23.626], [1.789, 8.798, 20.03], [10.112, 9.159, 16.374], [6.827, 8.852, 22.16], [2.982, 7.111, 21.671], [0.461, 3.604, 21.864], [2.95, 1.854, 23.626], [4.239, 7.103, 23.255], [5.39, 1.851, 23.683], [3.092, 7.032, 19.591], [2.286, 1.85, 20.024], [8.2, 8.851, 23.633], [9.323, 4.919, 15.298], [8.341, 8.452, 13.92], [9.042, 0.844, 13.18], [7.485, 0.579, 16.544], [9.364, 1.989, 19.354], [3.602, 8.82, 16.49], [1.825, 1.095, 14.194], [5.516, 1.761, 19.319], [2.496, 5.812, 14.373], [9.716, 7.07, 17.933], [7.522, 7.718, 13.138], [2.721, 9.413, 17.388], [0.378, 1.948, 17.183], [1.263, 1.52, 15.336], [1.769, 3.662, 17.998], [9.763, 4.008, 17.107], [4.847, 2.9, 19.115], [1.22, 5.569, 14.742], [6.404, 1.557, 16.504], [5.894, 5.634, 17.45], [7.47, 10.133, 15.486]]}, "structure_after_r2SCAN": {"cell_angstrom": [10.5, 10.5, 29.0], "elements": "O Si Si Si O O O Si O O O Si Si O Si O Si Si Si O Si O O Si O O O Si Si O O O O O Si O O Si O O Si O O O O Si O O Si O O O O Si O Si O O O Si Si O O Si O O O O O O O O Hf O O Hf O O O O Hf O O Hf Hf O Hf O O O Hf O Hf O O O O O Hf O Hf O O O Hf O O Hf O O Hf Hf O O Hf O O O O Hf Hf O O O O Hf O Hf O O Hf O O O Hf O O O Hf O Hf O O Hf O O B O B B B O O B O Sm O O O O B O Sm O", "tags": "11100011111001000110111001011001110001011000001100101011000001110010000121212211121221122211111221212111221211112122221122111122221211222222112111111111111111111111", "positions_angstrom": [[6.092, 4.726, 11.55], [3.605, 6.714, 14.283], [6.704, 7.0, 9.225], [1.159, 3.825, 6.106], [6.919, 7.622, 6.121], [6.469, 1.469, 6.343], [-0.006, 4.261, 10.068], [9.648, 3.37, 11.078], [3.256, 1.103, 13.819], [7.455, 0.095, 11.087], [4.206, 9.04, 11.325], [8.874, 3.632, 6.431], [10.361, 4.846, 8.606], [4.52, 2.948, 12.42], [3.841, 4.795, 5.91], [1.033, 4.197, 7.692], [7.846, 0.888, 7.02], [7.508, 1.339, 10.074], [3.442, 10.055, 10.345], [4.77, 3.497, 5.51], [7.542, 5.356, 11.414], [10.288, 0.434, 10.759], [1.203, 0.384, 13.009], [8.081, 8.376, 7.005], [1.217, 0.791, 8.342], [8.623, 4.291, 11.903], [1.856, 8.238, 7.523], [4.285, 1.358, 12.625], [0.689, 10.323, 9.578], [8.982, 2.022, 6.724], [10.392, 9.069, 8.975], [0.003, 5.308, 13.387], [5.82, 7.304, 10.534], [7.798, 6.468, 12.588], [2.26, 1.358, 7.24], [3.602, 4.779, 7.509], [3.718, 9.927, 8.733], [10.431, 1.023, 12.273], [2.317, 4.683, 5.317], [8.724, 2.394, 10.206], [7.366, 2.928, 15.961], [7.567, 8.204, 8.565], [1.594, 2.268, 6.091], [10.159, 4.002, 5.48], [4.715, 6.122, 5.588], [6.066, 3.047, 6.394], [4.392, 6.945, 12.873], [6.193, 2.27, 10.408], [0.318, 7.854, 7.999], [0.245, 6.421, 8.772], [1.9, 9.673, 10.419], [8.157, 9.908, 6.464], [4.498, 5.831, 15.264], [4.162, 3.597, 8.451], [0.163, 2.62, 12.061], [5.133, 7.887, 11.841], [7.372, 3.883, 5.869], [3.384, 2.216, 8.052], [7.768, 0.681, 8.606], [3.17, 9.232, 7.357], [5.41, 7.195, 6.598], [4.165, 3.932, 10.005], [7.748, 5.916, 9.894], [5.268, 3.427, 11.084], [5.585, 6.609, 8.113], [2.811, 0.039, 6.463], [3.765, 0.946, 11.102], [9.612, 7.793, 6.878], [8.996, 4.578, 7.754], [4.389, 8.449, 6.666], [5.712, 3.369, 7.966], [3.176, 8.157, 14.989], [4.25, 0.456, 22.746], [7.135, 5.794, 19.408], [5.723, 0.457, 21.361], [8.585, 0.52, 19.146], [2.958, 9.214, 23.118], [8.243, 7.455, 21.166], [0.482, 6.159, 15.454], [7.217, 7.956, 17.463], [3.066, 4.07, 19.002], [8.246, 3.956, 21.167], [7.118, 9.229, 19.606], [4.25, 3.956, 22.748], [6.834, 5.709, 21.652], [4.32, 9.038, 19.284], [0.72, 9.097, 17.512], [5.718, 7.458, 21.358], [0.151, 2.206, 23.169], [0.151, 9.208, 23.171], [7.411, 10.396, 13.054], [1.823, 5.723, 19.55], [0.552, 5.706, 17.503], [9.624, 5.588, 19.027], [6.777, 2.132, 19.444], [2.997, 0.457, 21.16], [5.398, 9.205, 23.174], [7.433, 10.705, 17.533], [9.502, 3.956, 22.749], [4.839, 8.344, 16.652], [1.584, 5.711, 21.646], [1.835, 7.323, 17.528], [7.128, 3.966, 17.228], [7.93, 6.57, 15.386], [1.588, 2.208, 21.645], [0.466, 7.46, 21.356], [4.92, 0.868, 18.478], [6.838, 2.206, 21.654], [8.568, 1.778, 16.135], [5.661, 0.699, 13.109], [8.554, 8.494, 15.761], [8.475, 7.47, 19.025], [5.722, 3.958, 21.361], [4.228, 5.859, 18.498], [1.587, 9.209, 21.644], [0.471, 0.458, 21.355], [0.149, 5.708, 23.171], [5.396, 5.708, 23.174], [9.632, 9.346, 18.989], [8.304, 4.082, 18.924], [9.5, 7.457, 22.748], [8.248, 0.45, 21.168], [6.449, 8.45, 12.717], [1.09, 0.554, 17.979], [7.61, 3.796, 14.649], [2.86, 10.819, 18.967], [2.995, 3.959, 21.164], [9.505, 0.454, 22.747], [8.209, 5.709, 23.122], [8.211, 2.209, 23.123], [5.81, 9.472, 18.065], [2.955, 5.713, 23.117], [1.791, 9.128, 19.526], [10.156, 9.608, 15.955], [6.836, 9.207, 21.651], [2.991, 7.466, 21.162], [0.47, 3.959, 21.356], [2.959, 2.21, 23.117], [4.247, 7.459, 22.746], [5.399, 2.206, 23.174], [3.114, 7.39, 19.08], [2.292, 2.216, 19.527], [8.209, 9.206, 23.124], [9.086, 5.121, 14.785], [8.532, 8.504, 13.635], [9.081, 0.892, 13.134], [7.41, 0.775, 16.177], [9.38, 2.327, 18.894], [3.584, 8.72, 16.163], [1.902, 1.125, 13.95], [5.514, 2.092, 18.793], [2.243, 6.0, 13.8], [9.737, 7.468, 17.378], [7.616, 7.727, 12.993], [2.834, 9.612, 16.92], [0.346, 2.269, 16.732], [1.311, 1.832, 14.908], [1.765, 4.065, 17.475], [9.653, 4.339, 16.637], [4.818, 3.212, 18.584], [0.968, 5.836, 14.178], [6.295, 1.709, 15.986], [5.894, 6.024, 16.875], [7.413, 10.161, 15.277]]}, "notes_on_the_results": {"known_limit": "Where our DFT code holds a lanthanide's 4f shell in the core, it uses pslibrary's PAW files with an added f projector. That projector was set by agreement with VASP, so a repeat in VASP isn't wholly independent. "}, "run_times": ["melt and quench of 2 cells with the learned potential PET-MAD, 64 runs (164 atoms): 2,184 to 7,458 s each on 4 vCPUs (AMD EPYC, Intel Xeon).", "r²SCAN relaxation in our DFT code, 128 runs (164 atoms): 127 to 865 s each on 16 vCPUs (AMD EPYC, Intel Xeon).", "HSE06 single point in our DFT code, 4 runs (164 atoms): 640 to 742 s each on 16 vCPUs (AMD EPYC, Intel Xeon)."]}